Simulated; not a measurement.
{"stack_from_the_bottom_up": "Al3Sc(111) | about 7.5 Si atoms per nm² | Al3Sc(111)", "subject": "The electrical resistance and the adhesion of a join that holds foreign atoms, such as an etch, a precursor or the air leaves, as at the floor of a via in a chip's wiring.", "series": ["Conductors on both sides of about 7.5 Si atoms per nm² (what changes is the conductor)", "About 7.5 foreign atoms per nm² between two crystals of Al3Sc(111) (what changes is their element)"], "method": {"structure": "Plane-wave PAW r²SCAN in our DFT code, at 0 K, with a smooth cutoff centred on 450 eV and no spin–orbit coupling. The slab has 131 atoms and 87 Å², with vacuum beyond it and a dipole correction. Its crystals share one plane lattice, at which each bulk was relaxed along the normal. Each lead's outer planes keep that bulk's spacing, and the upper ones move as one block. The rest was relaxed with 12 k-points in the plane and 0.2 eV of Gaussian smearing, without spin.", "search": "The learned potentials PET-MAD-XS and PET-MAD proposed forms, in 1,125 relaxations and short anneals. Those varied each crystal's translation and twin, the foreign atoms' places, those of a compound's unlike atoms, and the number of each lead's atoms at its face (by whole formula units), which come from or go to its bulk. 2 of 4 independent searches ended within 0.01 J/m² of PET-MAD's lowest. r²SCAN relaxed 12 forms, and the lowest that kept both leads' crystals whole is given. The faces, their orientation and the repeat were chosen, and the foreign atoms were kept at the join and from forming a gas's molecules, so their loss wasn't tried.", "resistance": "Landauer transmission at zero bias between two semi-infinite perfect crystals, from plane-wave PAW DFT in our DFT code, in r²SCAN, PBEsol and LAK (the meta-GGA of Lebeda, Aschebrock and Kümmel), all on one structure. The junction's potential comes from a slab of 227 atoms, with about 15 Å or more of each crystal, k-points that span 38 Å or more, a Gaussian smearing of 0.1 eV and no search for lower electronic states. Each crystal's potential comes from a bulk run of its own. The plane waves fade out smoothly around 330 eV in r²SCAN, 300 eV in PBEsol and 570 eV in LAK. The conductance per area, G, is averaged over the electrons' energies at 300 K, with the atoms at rest, and is summed over 74 inequivalent k-points in r²SCAN, on a fixed mesh of 12×12. With G₁ and G₂ the perfect crystals' ballistic conductances, the specific resistance is 1/G − (1/G₁ + 1/G₂)/2, a formula that takes the arriving electrons' directions to be randomised. 1 fΩ m² is 10⁻¹⁵ Ω m².", "adhesion": "The work of separation is the least that was found for a cut at the join, with the foreign atoms free to take any place on either face, so a fast crack may need more. The leads' atoms only relax after each such move, though that can rebuild a face. None comes from or goes to the bulk on parting, so the faces keep any vacancies of the join. The potentials relaxed 697 partings, and r²SCAN their best 6. Those came from two independent searches, whose works differed by 0.06 J/m² (2.4%). They tried other places for the foreign atoms only in cuts that ran among them or within about a plane of the nearest, though then from any depth, and only relaxed the other cuts. Each half keeps the stack's plane lattice, and was shaken and relaxed by r²SCAN, with no other search for reconstructions. The energies are single points with 22 k-points and 0.15 eV of smearing, extrapolated to none, each with a search for lower electronic states, which tries other magnetic orders in r²SCAN only. PBEsol and RPBE use r²SCAN's structures, scaled evenly to their own mean volume of the two leads."}, "checks_and_errors": {"resistance": "This method missed its lab check. On sharp joins of 27 pairs of elemental metals, the main method differed from the resistances measured in cold, mostly sputtered multilayers by a factor of 1.8 on average, with 16 too high, and several off by over threefold. A magnet counted by a quarter of the sum of its two spins' resistances. Without the 4 pairs that mix most in those samples the mean factor was 1.6. Where two pairs' measurements differ by over 75%, it ordered them rightly 83% of the time. Through a layer of h-BN it was many orders of magnitude under the one measurement, whose transferred sheet may not have been in clean contact. We found no usable measurement for a conducting liner, a residue or a compound's join. As a second code, SIESTA with TBtrans repeated 88 of our smaller junctions in PBEsol, on the same structures and by the same formula. Of those, 53 had a liner or residue, and 81 were drawn at random. It gave no result on 2 more. It hadn't finished 2 more. Our DFT code's whole resistance differed from SIESTA's by a median 1.9%, and by at most 17%.", "adhesion": "Works of adhesion missed our lab check, on 12 similar pairs, nearly all with Cu. Clean cells at 0 K differed from the measurements, most of which were made hot, by 99% of their size on average (10 too high).", "our_tests_of_these_stacks": "In 12 stacks, longer leads with refined k-points moved the resistance by under 4%, but by 9% through graphene. In eight, denser k-points moved the work by under 1%. The structure is far less sure. Nearly tied forms have differed twofold in resistance. In ten such joins a repeat of 1.6 to 2 times the area, with nearly the same amount, changed the resistance by a median 11% and by up to 33%. It changed the work by a median 11% and by up to 43%, except that the weakest join's doubled. Those changes include any misses of the searches. In 12 drawn at random, a search of twice the effort from another seed ended over 0.01 J/m² lower twice and higher twice, by up to 0.09 J/m² (about 4% of a typical work). ", "limits": "A join with foreign atoms is in the lowest form that was found with the conductors' faces free to rearrange, and not as a process would leave it. Leads of one conductor are aligned or twinned, so their clean join has no ordinary grain boundary and little or no resistance, whereas two conductors' has its own. The repeat is too small for wide islands. Semilocal functionals can make an oxide or a halide conduct too well."}, "layers_in_r²SCAN": {"lower Al3Sc": {"crystal": "L12", "surface_cells": 3, "principal_strains_in_the_plane_percent": [0.0, 0.0], "strain_along_the_normal_percent": 0.0}, "Si": {"atoms": {"Si": 7}, "atoms_per_nm2": 8.1, "range_of_their_heights_A": 0.0}, "upper Al3Sc": {"crystal": "L12", "surface_cells": 3, "principal_strains_in_the_plane_percent": [0.0, 0.0], "strain_along_the_normal_percent": 0.0, "least_angle_between_its_closest_rows_and_those_of_the_crystal_below_deg": 0, "orientation": "the lower lead's, turned by 180° about the normal"}, "the_conductor's_atoms_at_the_join_beyond_two_perfect_faces": 4}, "resistance": {"by_method": {"r²SCAN": {"specific_resistance_fOhm_m2": 0.981, "conductance_per_fOhm_m2": 0.3528, "perfect_crystal's_ballistic_conductance_per_fOhm_m2": 0.54, "percent_of_channels_reflected": 34.6, "change_in_the_resistance_on_every_other_k_point_percent": 3.9}, "PBEsol": {"specific_resistance_fOhm_m2": 0.987, "conductance_per_fOhm_m2": 0.3528, "perfect_crystal's_ballistic_conductance_per_fOhm_m2": 0.541, "percent_of_channels_reflected": 34.8, "change_in_the_resistance_on_every_other_k_point_percent": 3.0}, "LAK": {"specific_resistance_fOhm_m2": 0.989, "conductance_per_fOhm_m2": 0.352, "perfect_crystal's_ballistic_conductance_per_fOhm_m2": 0.54, "percent_of_channels_reflected": 34.8, "change_in_the_resistance_on_every_other_k_point_percent": 3.2}}, "range_across_methods_as_percent_of_their_mean": 0.7, "what_it_adds_to_a_via_of_10_by_10_nm_in_r²SCAN_ohm": 9.81}, "adhesion": {"the weakest cut": {"work_of_separation_J_m2": {"r²SCAN": 2.34, "PBEsol": 2.59, "RPBE": 1.95}, "Si_atoms_on_each_half": {"lower": 7, "upper": 0}, "outer_layers_of_each_relaxed_half_ending_at_its_face": {"lower": "9 Al + 3 Sc / 6 Si + 3 Al + 1 Sc / 1 Si", "upper": "9 Al + 3 Sc / 9 Al + 3 Sc"}, "work_functions_of_the_parted_faces_in_r²SCAN_eV": {"lower half": 4.37, "upper half": 4.31}}}, "other_low_forms": [{"r²SCAN_energy_over_the_given_form_J_m2": 0.01, "r²SCAN_specific_resistance_fOhm_m2": 0.957}, {"r²SCAN_energy_over_the_given_form_J_m2": 0.016, "r²SCAN_specific_resistance_fOhm_m2": 1.0}], "with_copper_for_comparison": {"Cu(111) | about 7.5 Si atoms per nm² | Cu(111)": {"specific_resistance_fOhm_m2": {"r²SCAN": 0.29, "PBEsol": 0.276, "LAK": 0.309}, "work_of_separation_J_m2": {"r²SCAN": 2.47, "PBEsol": 2.7, "RPBE": 1.8}, "notes": ["On parting, 8 Cu of the leads moved by over 1 Å (up to 1.5), and the work includes whatever that rebuilding gains."]}}, "bonds_and_charges_in_r²SCAN": {"Si": {"its_atoms": {"Si": {"atoms": 7, "mean_bader_charge_e": -1.54}}, "their_neighbours": {"Si-Al": {"shortest_A": 2.55, "within_2.78_A": {"for_each_atom": 4.0, "mean_A": 2.7}}, "Si-Si": {"shortest_A": 2.42, "within_2.66_A": {"for_each_atom": 1.4, "mean_A": 2.46}}, "Si-Sc": {"shortest_A": 2.78, "within_3.07_A": {"for_each_atom": 2.7, "mean_A": 2.83}}}, "the_leads'_atoms_within_its_range_of_heights": {"Al": {"atoms": 2, "mean_bader_charge_e": 0.24}, "Sc": {"atoms": 1, "mean_bader_charge_e": 1.34}}, "the_leads'_atoms_that_it_touches_beyond_that_range": {"Al": {"atoms": 19, "mean_bader_charge_e": 0.0}, "Sc": {"atoms": 6, "mean_bader_charge_e": 1.33}}}, "the leads' deeper relaxed planes": {"lower Al3Sc": {"Al": {"atoms": 18, "mean_bader_charge_e": -0.41}, "Sc": {"atoms": 6, "mean_bader_charge_e": 1.27}}, "upper Al3Sc": {"Sc": {"atoms": 6, "mean_bader_charge_e": 1.27}, "Al": {"atoms": 18, "mean_bader_charge_e": -0.41}}}, "net_bader_charge_e_per_nm2": {"Si": -12.5}}, "notes": ["From the bottom up, the repeat's layers of atoms around the Si are 9 Al + 3 Sc / 7 Si + 3 Al + 1 Sc / 9 Al + 3 Sc, with 2.2 and 2.2 Å between their mean heights. Those foreign atoms have 5 bonds to each other. The plane there that the fewest bonds between the leads' atoms cross has 33% as many as in the lower crystal, counting a bond as fading from 2.98 to 3.32 Å.", "On parting, 1 Al of the leads moved by over 1 Å (up to 1.2), and the work includes whatever that rebuilding gains."], "structure": {"about": "The relaxed slab. Its first 24 atoms and its next 24 are perfect crystal, which the lower and the upper lead continue.", "cell_A": [[10.0101, 0.0, 0.0], [-5.005, 8.669, 0.0], [0.0, 0.0, 37.0]], "atoms_A": [["Al", -1.668, 5.779, 8.859], ["Al", 3.337, 2.89, 8.859], ["Al", 8.342, 0.0, 8.859], ["Al", 0.834, 1.445, 8.859], ["Al", 0.834, 7.224, 8.859], ["Al", 5.839, 4.334, 8.859], ["Al", 0.834, 4.334, 8.859], ["Al", 5.839, 1.445, 8.859], ["Al", -4.171, 7.224, 8.859], ["Sc", -1.668, 2.89, 8.859], ["Sc", 3.337, 0.0, 8.859], ["Sc", 3.337, 5.779, 8.859], ["Al", 1.668, 0.0, 6.5], ["Al", 1.668, 5.779, 6.5], ["Al", 6.673, 2.89, 6.5], ["Al", -0.834, 4.334, 6.5], ["Al", 4.171, 1.445, 6.5], ["Al", 4.171, 7.224, 6.5], ["Al", -0.834, 7.224, 6.5], ["Al", 4.171, 4.334, 6.5], ["Al", -0.834, 1.445, 6.5], ["Sc", -3.337, 5.779, 6.5], ["Sc", 1.668, 2.89, 6.5], ["Sc", 6.673, 0.0, 6.5], ["Sc", -1.669, 2.89, 27.448], ["Sc", 3.337, 5.78, 27.448], ["Sc", 3.337, 0.0, 27.448], ["Al", 5.839, 1.445, 27.448], ["Al", 0.834, 4.335, 27.448], ["Al", -4.171, 7.224, 27.448], ["Al", 5.839, 4.335, 27.448], ["Al", 0.834, 7.224, 27.448], ["Al", 0.834, 1.445, 27.448], ["Al", 8.342, 0.0, 27.448], ["Al", 3.337, 2.89, 27.448], ["Al", -1.669, 5.78, 27.448], ["Sc", -3.337, 5.78, 29.808], ["Sc", 6.673, 0.0, 29.808], ["Sc", 1.668, 2.89, 29.808], ["Al", 4.171, 4.335, 29.808], ["Al", -0.834, 7.224, 29.808], ["Al", -0.834, 1.445, 29.808], ["Al", 4.171, 7.224, 29.808], ["Al", 4.171, 1.445, 29.808], ["Al", -0.834, 4.335, 29.808], ["Al", 6.673, 2.89, 29.808], ["Al", 1.668, 5.78, 29.808], ["Al", 1.668, 0.0, 29.808], ["Al", -1.643, 5.783, 15.927], ["Al", 3.33, 2.895, 15.86], ["Al", 8.41, 0.001, 15.973], ["Al", 0.797, 1.406, 15.965], ["Al", 0.828, 7.195, 15.943], ["Al", 5.843, 4.335, 15.877], ["Al", 0.803, 4.337, 15.937], ["Al", 5.83, 1.453, 15.861], ["Al", -4.19, 7.281, 15.983], ["Sc", 8.293, 2.858, 15.952], ["Sc", 3.354, 0.036, 16.153], ["Sc", 3.355, 5.766, 16.157], ["Al", 1.687, -0.003, 13.633], ["Al", 1.682, 5.783, 13.624], ["Al", 6.673, 2.894, 13.56], ["Al", -0.835, 4.335, 13.589], ["Al", 4.156, 1.423, 13.586], ["Al", 4.159, 7.203, 13.629], ["Al", -0.842, 7.24, 13.621], ["Al", 4.154, 4.357, 13.592], ["Al", -0.835, 1.451, 13.591], ["Sc", -3.341, 5.783, 13.592], ["Sc", 1.665, 2.887, 13.588], ["Sc", 6.68, 0.005, 13.603], ["Al", -0.004, 2.89, 11.221], ["Al", 5.001, -0.001, 11.229], ["Al", 4.994, 5.783, 11.227], ["Al", -2.498, 7.233, 11.232], ["Al", 2.505, 4.343, 11.228], ["Al", 7.511, 1.447, 11.219], ["Al", 2.507, 1.434, 11.227], ["Al", 2.508, 7.216, 11.235], ["Al", -2.502, 4.335, 11.22], ["Sc", 0.001, -0.002, 11.26], ["Sc", 0.0, 5.782, 11.261], ["Sc", 5.001, 2.891, 11.236], ["Sc", 8.293, 2.858, 20.355], ["Sc", 3.355, 5.767, 20.15], ["Sc", 3.354, 0.037, 20.154], ["Al", 5.83, 1.453, 20.446], ["Al", 0.803, 4.337, 20.37], ["Al", -4.19, 7.281, 20.323], ["Al", 5.843, 4.335, 20.43], ["Al", 0.828, 7.196, 20.364], ["Al", 0.797, 1.406, 20.342], ["Al", 8.41, 0.001, 20.334], ["Al", 3.33, 2.895, 20.447], ["Al", -1.643, 5.783, 20.38], ["Sc", -3.341, 5.783, 22.715], ["Sc", 6.68, 0.005, 22.704], ["Sc", 1.665, 2.887, 22.719], ["Al", 4.154, 4.357, 22.715], ["Al", -0.842, 7.24, 22.686], ["Al", -0.835, 1.451, 22.716], ["Al", 4.159, 7.203, 22.678], ["Al", 4.156, 1.423, 22.721], ["Al", -0.835, 4.335, 22.718], ["Al", 6.673, 2.894, 22.747], ["Al", 1.682, 5.783, 22.683], ["Al", 1.687, -0.003, 22.674], ["Sc", 0.001, -0.002, 25.047], ["Sc", 5.001, 2.891, 25.071], ["Sc", 0.0, 5.782, 25.047], ["Al", 2.508, 7.216, 25.073], ["Al", 2.507, 1.434, 25.08], ["Al", -2.502, 4.335, 25.088], ["Al", 7.51, 1.447, 25.088], ["Al", 2.505, 4.343, 25.079], ["Al", -2.498, 7.233, 25.075], ["Al", 4.994, 5.783, 25.08], ["Al", 5.001, -0.001, 25.078], ["Al", -0.004, 2.89, 25.086], ["Si", 7.484, 1.302, 18.153], ["Si", 2.449, 7.502, 18.153], ["Si", 5.282, 5.804, 18.153], ["Al", 0.016, 5.794, 18.153], ["Si", 2.326, 4.102, 18.153], ["Si", -2.634, 7.021, 18.153], ["Sc", 4.97, 2.876, 18.153], ["Al", -2.52, 4.447, 18.153], ["Si", 5.306, 0.006, 18.153], ["Si", 2.3, 1.663, 18.153], ["Al", 0.041, 2.845, 18.153]]}, "run_times": ["r²SCAN relaxation of a bulk crystal, in our DFT code (4 atoms): 8 s on 16 vCPUs (AMD EPYC).", "r²SCAN relaxation of the bulk crystals on their common plane lattice, in our DFT code (4 atoms): 22 s on 16 vCPUs (AMD EPYC).", "search for the stack's forms with the learned potentials PET-MAD-XS and PET-MAD, 4 runs (131 atoms): 1,513 to 2,486 s each on 16 vCPUs (AMD EPYC).", "r²SCAN relaxation of the stack, in our DFT code, 12 runs (131 atoms): 146 to 519 s each on 16 vCPUs (AMD EPYC, Intel Xeon).", "r²SCAN single point of a strained bulk crystal, in our DFT code (4 atoms): 35 s on 16 vCPUs (AMD EPYC).", "r²SCAN single point, in our DFT code, 3 runs (131 atoms): 34 to 35 s each on one H100.", "search for the weakest cut with the learned potentials PET-MAD-XS and PET-MAD, 2 runs (131 atoms): 197 to 228 s each on 16 vCPUs (AMD EPYC, Intel Xeon).", "r²SCAN relaxation of one of the parted halves, in our DFT code, 12 runs (48 to 83 atoms): 39 to 165 s each on 16 vCPUs (AMD EPYC, Intel Xeon).", "r²SCAN single point, in our DFT code, 2 runs (60 to 71 atoms): 441 to 537 s each on 16 vCPUs (AMD EPYC, Intel Xeon).", "PBEsol relaxation of a bulk crystal, in our DFT code (4 atoms): 8 s on 16 vCPUs (AMD EPYC).", "PBEsol single point, in our DFT code, 2 runs (60 to 71 atoms): 161 to 256 s each on 16 vCPUs (AMD EPYC, Intel Xeon 6975P-C).", "RPBE relaxation of a bulk crystal, in our DFT code (4 atoms): 12 s on 16 vCPUs (AMD EPYC).", "RPBE single point, in our DFT code, 2 runs (60 to 71 atoms): 219 to 293 s each on 16 vCPUs (Intel Xeon).", "PBEsol single point, in our DFT code (131 atoms): 33 s on one H100.", "RPBE single point, in our DFT code (131 atoms): 30 s on one H100.", "r²SCAN transmission in our DFT code, 3 runs (227 atoms): 54 to 62 s each on one H100.", "PBEsol transmission in our DFT code (227 atoms): 53 s on one H100.", "LAK transmission in our DFT code (227 atoms): 107 s on one H100."]}